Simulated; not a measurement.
{"formula": "Cs2ZnGe3S8", "space_group": "P2_1/c", "property": "the gap and the moments in a hybrid functional", "method": {"name": "a hybrid functional, starting from the crystal as relaxed in r²SCAN+rVV10", "program": "dft", "settings": {"hybrid": "B3LYP"}, "run_in": "B3LYP", "as_run": ["The DFT code calculated the crystal as relaxed in r²SCAN+rVV10, with no atom moved, in B3LYP, which has 20% exact exchange at every range, with parameters fitted to molecules."], "in_general": "Bands and any moments are made self-consistent in the hybrid from the ground state's magnetic order, with atoms held and without spin–orbit coupling. The less a crystal screens, the more exact exchange it needs. In our tests against 125 nonmagnetic solids' measured gaps, HSE06 was mostly nearer where PBE0 gave under 5 eV, which averaged 0.5 too wide. PBE0 was nearer above. Beyond 6.5 eV both fell short. The DFT code gives the levels and the moments, and our own scripts find the band edges among them."}, "notes": ["The DFT code calculated the crystal as relaxed in r²SCAN+rVV10, with no atom moved, in B3LYP, which has 20% exact exchange at every range, with parameters fitted to molecules."], "values": {"band_gap_by_B3LYP_in_eV": 3.5}, "structure": {"cell": {"a": 7.254, "b": 16.974, "c": 15.147, "beta": 125.58}, "sites": [["Cs", "4e", 0.1738, 0.0588, 0.3909], ["Cs", "4e", 0.2118, 0.6523, 0.4404], ["Zn", "4e", 0.1977, 0.1462, 0.7375], ["Ge", "4e", 0.3107, 0.6467, 0.7697], ["Ge", "4e", 0.4689, 0.0217, 0.1966], ["Ge", "4e", 0.4718, 0.6843, 0.207], ["S", "4e", 0.1984, 0.6453, 0.8757], ["S", "4e", 0.1578, 0.5433, 0.6508], ["S", "4e", 0.157, 0.7501, 0.1521], ["S", "4e", 0.3261, 0.0333, 0.8474], ["S", "4e", 0.317, 0.2358, 0.3357], ["S", "4e", 0.3515, 0.1417, 0.12], ["S", "4e", 0.3463, 0.5638, 0.1297], ["S", "4e", 0.32, 0.1483, 0.6264]], "relaxed_in": "r²SCAN+rVV10", "starting_structure": "a calculated one from the Open Quantum Materials Database"}, "notes_on_the_results": {"notes": ["Band gap (B3LYP): 3.50 eV, indirect, from a point near k = (0.5, 0, −0.72) to Γ. The least direct gap is 3.58 eV, at Γ. r²SCAN+rVV10's own gap is 2.41 eV, and its least direct gap is 2.47 eV. Here k is in the reciprocal axes of the conventional cell."]}, "run_times": {"this_calculation": ["B3LYP single point with band energies (56 atoms, 4 k-points, bands at 7 k-points): 2.4 min on 32 vCPUs (Intel Xeon)."]}}